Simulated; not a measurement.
{"formula": "AgHg2AsO4", "space_group": "Pbam", "property": "band gap", "method": {"name": "HSE06, without phonons or spin–orbit coupling, but for the values that name the coupling", "program": "dft", "known_error": "In our tests on 80 compounds of Cu or Ag, HSE06 missed the measured gap by 0.35 eV on average, and was usually too narrow."}, "notes": ["The change that spin–orbit coupling makes to the gap is from HSE06 made self-consistent with it.", "Coordinates of k are in the reciprocal axes of the conventional cell."], "values": {"band_gap_eV": 1.87, "gap_type": "direct", "valence_top_at": "zone-boundary point k = (0, 0, 0.5)", "conduction_bottom_at": "zone-boundary point k = (0, 0, 0.5)", "least_direct_gap_eV": 1.87, "band_gap_with_spin_orbit_eV": 1.88, "least_direct_gap_with_spin_orbit_eV": 1.88}, "structure": {"cell": {"a": 8.778, "b": 9.621, "c": 6.3}, "sites": [["Ag", "4g", 0.0296, 0.1445, 0], ["Hg", "8i", 0.2414, 0.969, 0.2099], ["As", "4h", 0.0366, 0.7124, 0.5], ["O", "4h", 0.119, 0.8718, 0.5], ["O", "4h", 0.1722, 0.5847, 0.5], ["O", "8i", 0.0617, 0.3029, 0.2706]], "relaxed_in": "r²SCAN", "starting_structure": "a measured one from the Crystallography Open Database"}, "ground_state": {"method": "r²SCAN", "program": "dft", "energy_above_hull_meV_per_atom": 0, "band_gap_eV": 1.19, "band_gap_with_spin_orbit_eV": 1.21, "magnetic_order": "none"}, "run_times": {"this_property": ["HSE06 single point with band energies (32 atoms, 45 k-points, bands at 6 k-points): 39 s on 32 vCPUs (AMD EPYC).", "HSE06 single point with band energies (32 atoms, 12 k-points, bands at 1 k-point): 25 s on 16 vCPUs (AMD EPYC).", "HSE06+SOC single point with band energies (32 atoms, 12 k-points, bands at 1 k-point): 2.7 min on 32 vCPUs (AMD EPYC).", "Together these used 1.9 vCPU-hours."]}}